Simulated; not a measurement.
{"formula": "MgScGaS4", "space_group": "Pnma", "property": "core-level binding energy in X-ray photoemission", "of": {"line": "Mg 2p3/2"}, "method": {"name": "HSE06 without the valence electrons' spin–orbit coupling, with a core electron taken out of one atom in a supercell of 56 atoms, and the valence electrons relaxed (ΔSCF)", "program": "dft", "known_error": "In our tests without moments, this calculation in HSE06 missed 25 measured lines of B to Ti by 0.45 eV on average, mostly on the low side."}, "notes": ["The hole leaves the supercell charged. The DFT code adds 0.33 eV for its periodic images, with the electrons' permittivity of 5.1 to 6.1 that it gives in r²SCAN.", "Counted from the valence band's top, an energy tells as much of that top as of the atom's charge, and a spectrum that is counted from the Fermi level would lie higher.", "The energies are the calculation's own, with no measured line to set their scale. In the supercell, the DFT code's search for a lower state of the electrons was off. Satellites, vibrations and surfaces are left out.", "The remaining notes are on the crystal's structure and ground state.", "The gap in r²SCAN is typically 20 to 30% too narrow, by our tests."], "structure": {"cell": {"a": 12.864, "b": 7.454, "c": 6.085}, "sites": [["Mg", "4c", 0.234, 0.25, 0.4941], ["Sc", "4a", 0, 0, 0], ["Ga", "4c", 0.4098, 0.25, 0.9093], ["S", "4c", 0.0731, 0.25, 0.7494], ["S", "4c", 0.4095, 0.25, 0.2781], ["S", "8d", 0.1657, 0.5101, 0.2437]], "relaxed_in": "r²SCAN", "starting_structure": "a calculated one from the Open Quantum Materials Database"}, "values": {"binding_energy_from_the_valence_band_top_eV": 49.1, "counted_from": "the valence band's top"}, "ground_state": {"method": "r²SCAN", "program": "dft", "energy_above_hull_meV_per_atom": 0, "magnetic_order": "none"}, "notes_on_the_results": {"notes": ["The same calculation in plain r²SCAN gives 50.85 eV. Part of that difference is the core's own, and alike in all of the element's crystals."]}, "run_times": {"this_property": ["HSE06 single point (28 atoms, 8 k-points): 25 s on 16 vCPUs (AMD EPYC).", "r²SCAN DFPT permittivity and Born charges with their ground state (28 atoms, 36 k-points, further k-points of its own for the field's response): 69 s on 16 vCPUs (AMD EPYC).", "pydefect, image-charge correction: 1 s on 4 vCPUs (AMD EPYC).", "HSE06 ΔSCF core-level binding energy from a ground state and a spin-polarised core-hole run (56 atoms, 4 k-points): 8.1 min on 32 vCPUs (AMD EPYC).", "r²SCAN single point (28 atoms, 8 k-points): 15 s on 4 vCPUs (AMD EPYC).", "r²SCAN ΔSCF core-level binding energy from a ground state and a spin-polarised core-hole run (56 atoms, 4 k-points): 35 s on 16 vCPUs (AMD EPYC).", "Together these used 4.9 vCPU-hours."]}}